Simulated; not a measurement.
{"formula": "SrPt2ZnAl", "space_group": "I-4m2", "property": "relaxed structure and formation energy", "method": {"name": "r²SCAN", "program": "our DFT code", "known_error": "On alloys and other crystals with few anions or none in our tests, it missed measured formation enthalpies by 0.05 eV per atom and volumes by 1.5% on average. Its competing phases and elements may have used any of our builds. Put on one zero, their energies agreed within 0.13 meV per atom in nine of ten, but about one magnetic run in fifty ended in another state."}, "notes": ["A learned potential took the relaxation's first steps, and DFT finished it. No distortion of lower symmetry was looked for, except any that an order of spins or orbitals brings, so the crystal may be unstable against one.", "The values with spin–orbit coupling rest on a further run, with no atom moved. All the others leave it out. In our tests on six compounds, our DFT code and VASP differed by 0.01 eV per atom on average in the coupling's effect on the formation energy.", "The hull is built from a list of measured and predicted phases of these elements, in the same method. Most of those were relaxed by a learned potential and then loosely by DFT, which in a few left the potential's cell as it was.", "In our tests the cohesive energies of 22 transition metals missed by 0.4 eV per atom on average, and a compound carries its elements' errors in proportion.", "The states at the Fermi level are averaged over about 0.1 eV.", "The formation energy is relative to fcc Sr (ferromagnetic in r²SCAN, unlike the real metal; the moments lower that metal by about 8 meV per Sr atom), fcc Pt, hcp Zn and fcc Al.", "Our list of phases has no other structure of this formula, so none was compared."], "structure": {"cell": {"a": 4.193, "c": 11.228}, "sites": [["Sr", "2a", 0, 0, 0], ["Pt", "4e", 0, 0, 0.3781], ["Zn", "2c", 0, 0.5, 0.25], ["Al", "2d", 0, 0.5, 0.75]], "relaxed_in": "r²SCAN", "before_relaxation": {"source": "a calculated one from the Alexandria database", "space_group": "I-4m2", "cell": {"a": 4.22, "c": 11.358}, "sites": [["Sr", "2a", 0, 0, 0], ["Pt", "4e", 0, 0, 0.3786], ["Zn", "2c", 0, 0.5, 0.25], ["Al", "2d", 0, 0.5, 0.75]]}}, "values": {"formation_energy_eV_per_atom": -0.903, "energy_above_hull_meV_per_atom": 22, "cohesive_energy_eV_per_atom": 4.55, "band_gap_eV": 0.0, "states_at_fermi_level_per_eV_per_atom": 0.38, "unenhanced_sommerfeld_coefficient_mJ_per_K2_per_mol_of_atoms": 0.91, "density_g_per_cm3": 9.59, "volume_Å3_per_atom": 19.74, "magnetic_order": "none", "formation_energy_with_spin_orbit_eV_per_atom": -0.875, "band_gap_with_spin_orbit_eV": 0.0, "states_at_fermi_level_with_spin_orbit_per_eV_per_atom": 0.38, "dimensions_of_bonding": 3, "is_polar": false, "nearest_neighbours_Å": {"Pt–Al": 2.54, "Pt–Zn": 2.54, "Sr–Pt": 3.27}, "neighbours": {"Sr": "8 Pt at 3.27 Å, 4 Zn at 3.50 Å and 4 Al at 3.50 Å", "Pt": "2 Zn at 2.54 Å, 2 Al at 2.54 Å, 1 Pt at 2.74 Å and 4 Sr at 3.27 Å", "Zn": "4 Pt at 2.54 Å, 4 Al at 2.97 Å and 4 Sr at 3.50 Å [distorted cuboctahedron]", "Al": "4 Pt at 2.54 Å, 4 Zn at 2.97 Å and 4 Sr at 3.50 Å [distorted cuboctahedron]"}, "lowest_mixture_of_other_formulas": [{"formula": "SrPt3Al2", "space_group": "P6/mmm", "share_of_atoms": 0.4, "formation_energy_eV_per_atom": -1.106}, {"formula": "SrPt2Zn4", "space_group": "P4_2/mnm", "share_of_atoms": 0.233, "formation_energy_eV_per_atom": -0.633, "structure_is_by_analogy": true}, {"formula": "SrPtZn", "space_group": "P6_3/mmc", "share_of_atoms": 0.2, "formation_energy_eV_per_atom": -0.778, "structure_is_from": "Alexandria"}, {"formula": "SrPt2Al2", "space_group": "I4/mmm", "share_of_atoms": 0.167, "formation_energy_eV_per_atom": -1.071, "structure_is_from": "OQMD"}], "energy_above_that_mixture_meV_per_atom": 22}, "notes_on_the_results": {"notes": ["No lower state came from starting with parallel spins."]}, "run_times": {"relaxation_and_ground_state": ["The learned potential PET-MAD, first guess at the structure, which DFT may not use (5 atoms): 13 s on 4 vCPUs (AMD EPYC).", "Our DFT code, r²SCAN single point, 5 runs (5 atoms): from 9 s (400 k-points, light settings) to 14 s (400 k-points, spin-polarised, light settings) on 4 vCPUs (AMD EPYC), summing to 59 s.", "Our DFT code, r²SCAN relaxation, 2 runs (5 atoms, 5 steps): 16 s (400 k-points) and 28 s (864 k-points) on 4 vCPUs (AMD EPYC).", "Our DFT code, r²SCAN single point with band energies (5 atoms, 512 k-points, bands at 187 k-points): 24 s on 4 vCPUs (AMD EPYC).", "Our DFT code, r²SCAN single point with density of states (5 atoms, 243 k-points, 1,944-point k-mesh for the density of states): 19 s on 4 vCPUs (AMD EPYC).", "Our DFT code, r²SCAN+SOC single point with density of states (5 atoms, 243 k-points, 1,944-point k-mesh for the density of states): 15 s on 16 vCPUs (AMD EPYC).", "Together these used 15 vCPU-minutes."]}}